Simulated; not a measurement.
{"formula": "Li4BeN2", "space_group": "R-3m", "property": "Bader charges", "method": {"name": "r²SCAN, with Bader's analysis of the density", "program": "our DFT code", "known_error": "In our tests on over 100 crystals, our DFT code's and VASP's mean charges of an element differed by 0.01 e in the median, and by about 0.3 e at most, in perchlorates, where our DFT code's match a calculation with all the electrons."}, "notes": ["A Bader charge is not an oxidation state: in a salt it's usually smaller, and in an alloy it also counts how the atoms share the space.", "Our own script averages the atoms' charges, and gives any maximum of the density on a bond between two like atoms of a non-metal or metalloid to those atoms.", "The remaining notes are on the crystal's structure and ground state.", "The gap in r²SCAN is typically 20 to 30% too narrow, by our tests."], "values": {"mean_charges_e": {"Li": 0.86, "Be": 1.62, "N": -2.53}, "mean_basin_volumes_Å3": {"Li": 3.2, "Be": 2.5, "N": 24.8}}, "structure": {"cell": {"a": 3.591, "c": 17.372}, "sites": [["Li", "6c", 0, 0, 0.2042], ["Li", "6c", 0, 0, 0.4079], ["Be", "3a", 0, 0, 0], ["N", "6c", 0, 0, 0.0879]], "relaxed_in": "r²SCAN", "starting_structure": "a calculated one, made by putting other elements into a structure from the Materials Project or the Crystallography Open Database and relaxing it with the learned potential PET-OMat"}, "ground_state": {"method": "r²SCAN", "program": "our DFT code", "energy_above_hull_meV_per_atom": 0, "magnetic_order": "none"}, "run_times": {"this_property": ["Our DFT code, r²SCAN single point with Bader charges (7 atoms, 784 k-points): 6 s on 4 vCPUs (Intel Xeon)."]}}